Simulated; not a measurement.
{"step": "IrCp(CO)2* → Ir(CO)2* + (Cp)*", "covered_by": "H*, 10 in the cell, or 5.5 a nm²", "abbreviations": {"Cp": "cyclopentadienyl, C5H5"}, "face": "Ir(211)", "about": "Part of a network of reactions for the thermal atomic layer deposition of Ir on itself. The slab was cut from the crystal at rev-vdW-DF2's lattice (a = 3.859 Å), and is 8.5 Å thick, with its lowest 50% of atoms held. It has (111) terraces three atoms wide, between (100) steps. In rev-vdW-DF2's tests of this slab with Cl, CO and an adatom, a finer k-mesh than the energies' moved an energy of adsorption by up to 0.008 eV (0.4%), a wider cell (where the site was the same) by 0.009 eV (0.5%), and more held layers by 0.02 eV (1.2%), where the percentages are of those energies' mean size.", "method": "Plane-wave PAW DFT in our DFT code. rev-vdW-DF2 made the structures and vibrations, from starts that learned potentials proposed, and r²SCAN+rVV10, optB88-vdW and RPBE are single points on those structures. optB88-vdW is close kin to rev-vdW-DF2, so their agreement shows little. RPBE has no dispersion, so it binds large fragments too weakly, to the slab and to each other. A star marks what is adsorbed. Energies are electronic, with no zero-point energy unless they say so. PET-MAD ran with D3 dispersion. The slab is Ir120, with its lowest 60 atoms held, in a cell of 1.82 nm² by 25 Å, with a dipole correction. Its k-mesh is 2×2 shifted for structures and 2×2 shifted for energies, which are extrapolated from a Gaussian smearing of 0.2 eV. Each energy had a search for lower electronic states. rev-vdW-DF2's also tested for a magnet, and the other methods have spin only where it found one. In a bond or a structure the slab's atoms are marked (s) and the layer's (l), and z is from the slab's highest atom under the layer alone. Atoms count as bonded within 1.22 times the sum of their covalent radii plus 0.1 Å, and hollows of different stacking aren't told apart. Wavenumbers are with the slab held still, so by the reduced mass the stretch of a bond to one of its atoms is too low, by up to about half where that atom is much the lighter. The layer is held still too, so the stretch of a heavy atom's bond to one of its light atoms can be several times too low. The layer's copies are spectators, and whatever the equation names is added to them. Every structure has that same count, which stay whole on the slab but are arranged anew, and its energy is taken against the layer alone, as its own search arranged it, which needn't be the lowest way. What is added can squeeze the spectators into the rest of a small cell, which can cost more than on a wide face at this coverage. Only a metal atom that is added, bare or in a complex, may bond to spectators, and not if one of its ligands is their like. Any other bond to one counts as another species, and so as another step. Whether such a layer would form, or last at a process's temperature, isn't tested here. Each reactant and product is at its lowest found, in a cell of its own with the whole layer. But IrCp(CO)2* was sought by landing the free molecule, so a lower form may lie behind a barrier. A path may pass through such a form, and the values still count from the given one.", "the_layer_alone_in_rev-vdW-DF2": {"copies_by_their_bonds": {"H to 2 Ir": 10}}, "search": "The learned potential PET-MAD began 32 scans, tried tops in 112 further arrangements of the spectators, and refined the lowest. DFT tried 2 of its lowest paths, and a lower one may exist. Moves between sites, of the spectators too, are taken to be faster than the step.", "known_errors": ["Against 15 barriers of small molecules on Ru, Rh, Ir and NiAl, derived from measurements (three are those of functionals that match molecular beams, one of them RPBE), the mean absolute error was 0.41 eV (46% of the mean size) in rev-vdW-DF2, 0.50 (55%) in r²SCAN+rVV10, 0.35 (39%) in optB88-vdW and 0.16 (18%) in RPBE. On average rev-vdW-DF2 put the 7 from the gas 0.56 eV (77%) too low, the 5 splittings on the surface 0.29 eV (31%) too low and the 3 recombinations 0.28 eV (22%) too high. In rev-vdW-DF2, 29 differences between them of over 0.2 eV (0.87 on average) were 58% off, and 86% had the right sign. So rev-vdW-DF2 missed our pass mark (0.2 eV and 25%, with differences under 50% off and 85% right in sign). RPBE met it. Trends between faces are barely tested. No measured case had a halogen, a precursor or a large ligand, or was on Mo or a silicide.", "In all 26 whole reactions that were checked against tabulated enthalpies (of metal halides, carbonyls and RuO₄), all four methods put the way from the gaseous precursor to the film too far uphill, by a mean 1.6 to 1.9 eV a molecule (47% to 57% of the mean size). Their spread doesn't show this error, and how it's shared among the steps is unknown.", "That check is of clean faces. Among spectators only two values were checked, water's binding among O on Ru and CO's barrier to burning among O on Rh (with 0.44 of a layer, against the measured 0.5), and the mean absolute error was 0.18 eV (20% of the mean size) in rev-vdW-DF2, 0.33 (37%) in r²SCAN+rVV10, 0.18 (21%) in optB88-vdW and 0.27 (30%) in RPBE. These are too few for a pass.", "A lower arrangement may exist. A fragment that is no step's reactant has seldom had such a start.", "Of 161 random states and tops on covered faces, a search twice as long from another seed found one lower by over 0.1 eV for 29 (18%), by 1.12 eV at most, and only a higher one for 25. It found one for 1 of the 2 that had none.", "In 14 random cases with no spin in the narrower cells, VASP's r²SCAN+rVV10 gave the saddles' heights over their two ends within 0.008 eV of this program's on average (1.0% of their mean size), and 0.04 eV at worst."], "outcome": "The top is a saddle that was converged on DFT's forces, with a negative curvature along its mode. DFT relaxations from its two sides gave the structures before and after it. Those could stop at 0.05 eV/Å, so either may be a shelf and no true minimum. The saddle's mode hardly changes the reacting Ir–C distance, so it's mainly another motion, such as a turn, a slide or an approach to the slab.", "top_above_the_reactants_eV": {"covered": {"rev-vdW-DF2": 0.17, "r²SCAN+rVV10": 0.16, "optB88-vdW": 0.13, "RPBE": 0.07, "range": "0.10 eV, 75% of their mean size (0.04 eV without RPBE)"}}, "top_above_the_free_molecule_eV": {"covered": {"rev-vdW-DF2": -3.46, "r²SCAN+rVV10": -4.08, "optB88-vdW": -3.28, "RPBE": -1.08, "range": "3.00 eV, 101% of their mean size (0.80 eV without RPBE)", "signs": "agree"}, "clean": {"rev-vdW-DF2": -4.96, "r²SCAN+rVV10": -5.56, "optB88-vdW": -4.76, "RPBE": -2.82}}, "entrance": "PET-MAD pressed the molecule through the layer onto the slab and lifted it off in several ways, and DFT relaxed only the highest point of the lowest one or two, with the height of its centre held and springs that keep its bonds from stretching far, which can raise it. A point whose layer then moved by over 0.8 Å is passed over, so the easiest way in may be lower. It lay 3.4 Å from the slab, and at -0.51 eV against the free molecule in rev-vdW-DF2. So no clear barrier over the gas was seen, but the potential may hide one further in.", "rates": {"about": "By transition-state theory, at kT/h over the highest in free energy of the top and the two sides, with no tunnelling, diffusion or count of equivalent paths. Where two fragments meet, a constant is per site, and is to be multiplied by both coverages. The adsorbate's atoms vibrate harmonically on a rigid slab, with imaginary modes and those under 50 cm⁻¹ raised to that, which understates the entropy of what is loosely bound. They leave out the layer's own vibrations and the entropy of its arrangements. The products apart have no energy here, so no rise to them is counted.", "°C": [200, 300, 400], "forward": {"rev-vdW-DF2_zero_point_change_to_the_top_eV": 0.0, "rev-vdW-DF2_prefactor_over_the_top_at_300_°C_per_s": "1.3e+13", "log10_rate_constant_per_s": {"rev-vdW-DF2": [11.2, 11.5, 11.8], "r²SCAN+rVV10": [11.3, 11.7, 11.9], "optB88-vdW": [11.7, 11.9, 12.1], "RPBE": [12.3, 12.5, 12.6], "range": [1.1, 1.0, 0.8], "range_without_RPBE": [0.5, 0.4, 0.3]}}, "from_the_gas": {"about": "Of an ideal gas that is trapped at every collision, and then either leaves or takes this step, on 15 sites a nm². It assumes a free way to where the path begins, which may be a ready hole in the layer, so the real chance may be orders of magnitude lower.", "collisions_per_site_and_s_at_10_Pa": [4600.0, 4100.0, 3800.0], "log10_chance_per_collision_if_the_way_in_is_free": {"rev-vdW-DF2": [0.0, 0.0, 0.0], "r²SCAN+rVV10": [0.0, 0.0, 0.0], "optB88-vdW": [0.0, 0.0, 0.0], "RPBE": [0.0, 0.0, 0.0], "range": [0.0, 0.0, 0.0], "range_without_RPBE": [0.0, 0.0, 0.0]}}}, "in_rev-vdW-DF2": {"apart": {"IrCp(CO)2*": "Ir to 5 Ir; C to 1 Ir (×5)"}, "along_the_path": {"before": {"eV_against_the_top_on_the_structures_mesh": -0.11, "parting_Ir1–C2_Å": 2.18, "bonded": "Ir to 5 Ir; C to 1 Ir (×4)"}, "top": {"eV_against_the_top_on_the_structures_mesh": 0.0, "parting_Ir1–C2_Å": 2.22, "bonded": "Ir to 5 Ir; C to 1 Ir (×3)"}, "after": {"eV_against_the_top_on_the_structures_mesh": -0.6, "parting_Ir1–C2_Å": 3.15, "bonded": "Ir to 5 Ir; C to 1 Ir (×5)"}}, "at_the_top": {"bonds_to_the_slab_Å": {"Ir1–Ir(s)": [2.77, 2.77, 2.78, 2.82, 2.85], "C4–Ir(s)": [2.21], "C6–Ir(s)": [2.2], "C10–Ir(s)": [2.16]}, "own_bonds_Å": {"Ir1–C2": 2.22, "C2–C4": 1.48, "C4–C6": 1.43, "C6–C8": 1.47, "C2–C10": 1.5, "C8–C10": 1.45, "Ir1–C12": 1.9, "C12–O13": 1.15, "Ir1–C14": 1.89, "C14–O15": 1.15}, "bader_charge_e": 0.15, "bader_charges_e": {"Ir1": 0.41, "C2": -0.07, "C4": -0.08, "C6": -0.08, "C8": -0.09, "C10": -0.09, "C12": 0.98, "O13": -1.1, "C14": 0.99, "O15": -1.09}, "work_function_eV": {"the_layer_alone": 5.71, "with_it": 4.95}, "wavenumbers_cm-1": "64i 43 73 77 85 92 101 120 146 183 280 370 401 406 414 449 454 480 489 565 625 715 758 792 820 874 903 927 942 978 984 1030 1042 1227 1240 1294 1328 1351 1981 2018 3020 3075 3084 3092 3105", "to_the_nearest_spectators_Å": ["C10–H(l) 2.47", "O13–H(l) 3.53", "H5–H(l) 3.56"], "structure_Å": "Ir1 0.00 0.00 0.98; C2 -1.56 -0.24 2.54; H3 -1.05 -0.27 3.51; C4 -2.44 0.92 2.26; H5 -2.26 1.91 2.70; C6 -3.73 0.46 1.83; H7 -4.66 1.02 1.91; C8 -3.70 -1.01 1.77; H9 -4.59 -1.63 1.86; C10 -2.38 -1.45 2.17; H11 -2.26 -2.38 2.73; C12 0.60 1.53 1.92; O13 0.90 2.42 2.60; C14 1.02 -1.28 1.92; O15 1.60 -2.04 2.56; Ir(s) -0.24 1.36 -1.42; Ir(s) 0.30 -1.35 -1.42; Ir(s) 2.19 0.44 -0.74; Ir(s) -2.52 0.96 0.06; Ir(s) -1.92 -1.80 0.09; H(l) -1.01 -3.10 0.94; H(l) 3.91 3.58 1.18; H(l) -2.82 5.01 1.05"}}, "notes": ["On the clean face, the Ir–C distance is already 2.80 Å in the minimum before the saddle, which is past what counts as a bond. ", "Where a top lies below the reactants or the products, the barrier is only the rise to the higher of those."], "doubts": ["Some of these results are doubtful; see the notes after them."], "notes_on_the_results": {"doubts": ["IrCp(CO)2* has a ring that lies on the surface, and holds its Ir by only one carbon, so it's well on the way to splitting.", "IrCp(CO)2* on the clean face has a ring that lies on the slab, and holds its Ir by only one carbon, so it's well on the way to splitting.", "IrCp(CO)2* on the clean face has a pose 0.35 eV lower in rev-vdW-DF2 that counts as broken, though its Ir–C distance is only 2.79 Å, so its energy depends on where a bond is taken to end.", "In rev-vdW-DF2 3 of 5 starts of IrCp(CO)2* on the clean face didn't stay as they were. The lowest of those became Ir(CO)2* + (Cp)*, 0.52 eV below the given state, which may be short-lived.", "On PET-MAD 21 of 112 starts of IrCp(CO)2* on the clean face broke up, so it may split as it lands. Its state is only the lowest that stayed whole."]}, "run_times": ["a search for a fragment's layers with the learned potential PET-MAD (163 atoms): 3,599 s on 16 vCPUs (AMD EPYC).", "anneals by molecular dynamics, and relaxations with a learned potential, and not DFT (130 atoms): 64 s on one shared H100.", "relaxations with a learned potential, and not DFT (130 atoms): 1 s on one shared H100.", "rev-vdW-DF2 relaxation of a slab in our DFT code, 4 runs (130 atoms): 131 to 173 s each on 16 vCPUs (AMD EPYC).", "rev-vdW-DF2 single point on a slab in our DFT code, with a search for lower electronic states, 4 runs (130 to 145 atoms): 121 to 574 s each on 16 vCPUs (AMD EPYC, Intel Xeon).", "a search for a fragment's poses with the learned potential PET-MAD (135 atoms): 1,987 s on 16 vCPUs (AMD EPYC).", "a search for a step's saddles with the learned potential PET-MAD, 2 runs (135 to 145 atoms): 1,328 to 3,269 s each on 16 vCPUs (AMD EPYC).", "a search for a fragment's poses among spectators with the learned potential PET-MAD (145 atoms): 1,414 s on 16 vCPUs (AMD EPYC).", "rev-vdW-DF2 search for a saddle and its ends in our DFT code, with the learned potential PET-MAD choosing the steps (145 atoms): 2,036 s on 16 vCPUs (AMD EPYC).", "r²SCAN+rVV10 single point on a slab in our DFT code, with a search for lower electronic states, 2 runs (130 to 145 atoms): 283 to 549 s each on 16 vCPUs (AMD EPYC, Intel Xeon).", "optB88-vdW single point on a slab in our DFT code, with a search for lower electronic states, 2 runs (130 to 145 atoms): 139 to 171 s each on 16 vCPUs (Intel Xeon).", "RPBE single point on a slab in our DFT code, with a search for lower electronic states, 2 runs (130 to 145 atoms): 70 to 149 s each on 16 vCPUs (AMD EPYC, Intel Xeon).", "rev-vdW-DF2 force constants of an adsorbate by finite differences in our DFT code, 3 runs (145 atoms): 1,085 to 2,531 s each on 16 vCPUs (AMD EPYC, Intel Xeon)."]}